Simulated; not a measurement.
{"formula": "Ba2AlH7", "space_group": "C2/c", "property": "Seebeck coefficient against doping and temperature", "of": {"carriers": "electrons"}, "method": {"name": "Boltzmann equation at a constant relaxation time, on HSE06's bands with spin–orbit coupling, as our own script fitted them to its levels and r²SCAN's", "program": "The DFT code and BoltzTraP2 26.3.1", "known_error": "In our only tests with gaps over 1 eV in r²SCAN, on three oxides and TiCoSb, whose gaps reach 2.2 eV, it fell short of all 14 measured coefficients, typically by a third. Our checks add no k-points between the lines that a note describes, so a value can occasionally be off by several times what they show, above all where many bands cross near an edge, as in a supercell."}, "notes": ["Each mass is that of one parabolic band with as many electrons and the same conductivity or Seebeck coefficient.", "The values without an axis are for grains of all orientations side by side. In so low a symmetry the axes are the conductivity's principal ones, which are found anew at each doping and temperature.", "While one sign of carrier conducts, the coefficient depends on how the relaxation time changes with energy, and not on its length. The second set of values has scattering in proportion to the density of states, which in doped crystals missed measurements by more, nearly always falling short, and sometimes had the wrong sign.", "The highest power factor is sought among the dopings of 10¹⁷ to 10²¹ per cm³ that give the coefficient the carriers' own sign, and leave the Fermi level within 0.5 eV of the gap.", "Doping only moves the Fermi level in the static crystal's bands, which is crude at 10²¹ per cm³. Phonon drag and polarons are left out, and whether the crystal can be so doped or so heated isn't calculated.", "The remaining notes are on the crystal's structure and ground state.", "The gap in r²SCAN is typically 20 to 30% too narrow, by our tests."], "values": {"net_doping_per_cm3": [1e+18, 1e+19, 1e+20, 1e+21], "seebeck_coefficient_microvolt_per_K": {"300 K": [-609, -411, -219, -64], "600 K": [-689, -490, -294, -111], "900 K": [-731, -533, -336, -145]}, "seebeck_coefficient_with_scattering_by_density_of_states_microvolt_per_K": {"300 K": [-560, -363, -173, -39], "600 K": [-645, -447, -251, -82], "900 K": [-693, -495, -298, -113]}, "seebeck_coefficient_by_axis_microvolt_per_K": {"best conducting": {"300 K": [-595, -397, -204, -58], "600 K": [-676, -478, -282, -110], "900 K": [-725, -527, -330, -144]}, "second": {"300 K": [-620, -422, -228, -83], "600 K": [-715, -517, -319, -124], "900 K": [-748, -550, -351, -153]}, "third": {"300 K": [-637, -440, -249, -52], "600 K": [-688, -489, -291, -96], "900 K": [-724, -526, -328, -137]}}, "conductivity_over_relaxation_time_1e18_per_ohm_m_s": {"300 K": [0.02, 0.2, 1.9, 15], "600 K": [0.016, 0.16, 1.6, 13], "900 K": [0.013, 0.13, 1.3, 11]}, "conductivity_over_relaxation_time_by_axis_1e18_per_ohm_m_s": {"best conducting": {"300 K": [0.034, 0.34, 3.2, 20], "600 K": [0.024, 0.24, 2.4, 18], "900 K": [0.019, 0.19, 1.9, 16]}, "second": {"300 K": [0.013, 0.13, 1.3, 13], "600 K": [0.012, 0.12, 1.2, 12], "900 K": [0.011, 0.11, 1.1, 10]}, "third": {"300 K": [0.012, 0.12, 1.2, 10], "600 K": [0.011, 0.11, 1.1, 8.5], "900 K": [0.0091, 0.091, 0.89, 7.3]}}, "fermi_level_above_the_conduction_band_bottom_eV": {"300 K": [-0.12, -0.06, 0.01, 0.12], "600 K": [-0.3, -0.18, -0.06, 0.1], "900 K": [-0.5, -0.32, -0.14, 0.08]}, "conductivity_mass_in_electron_masses": {"300 K": [1.4, 1.4, 1.5, 1.9], "600 K": [1.8, 1.8, 1.8, 2.2], "900 K": [2.1, 2.1, 2.2, 2.5]}, "seebeck_mass_in_electron_masses": {"300 K": [2.5, 2.4, 2.4, 2.2], "600 K": [2.3, 2.3, 2.3, 2.0], "900 K": [2.1, 2.1, 2.1, 1.9]}, "highest_power_factor_over_relaxation_time_1e10_W_per_m_K2_s": {"300 K": 10, "600 K": 19, "900 K": 24}, "doping_at_that_power_factor_per_cm3": {"300 K": 2e+20, "600 K": 4e+20, "900 K": 6e+20}, "seebeck_coefficient_at_that_power_factor_microvolt_per_K": {"300 K": -157, "600 K": -174, "900 K": -182}, "gap_of_these_bands_eV": 4.0}, "structure": {"cell": {"a": 14.207, "b": 10.218, "c": 8.542, "beta": 114.83}, "sites": [["Ba", "8f", 0.0935, 0.1646, 0.0181], ["Ba", "8f", 0.1435, 0.4247, 0.4779], ["Al", "8f", 0.1759, 0.1441, 0.7006], ["H", "8f", 0.0572, 0.3965, 0.1252], ["H", "8f", 0.082, 0.0437, 0.717], ["H", "8f", 0.1008, 0.1518, 0.478], ["H", "8f", 0.1019, 0.2791, 0.7213], ["H", "8f", 0.2347, 0.2534, 0.3261], ["H", "8f", 0.2414, 0.0049, 0.6845], ["H", "8f", 0.2512, 0.3558, 0.0787]], "relaxed_in": "r²SCAN", "starting_structure": "a measured one, of the deuterated compound, from the Crystallography Open Database"}, "ground_state": {"method": "r²SCAN", "program": "dft", "energy_above_hull_meV_per_atom": 0, "magnetic_order": "none"}, "notes_on_the_results": {"notes": ["The bands are r²SCAN's, corrected by a fit to HSE06's own levels at 34 k-points. Near the edges the fit misses a point that is left out of it by about 3 meV, on average.", "The bands have a gap of 4.00 eV, against a gap of 3.48 eV in r²SCAN with spin–orbit coupling.", "Within 0.3 eV of their bottom, the conduction bands have minima at a point near k = (0, 0.37, 0) (2 valleys) and at a point near k = (0.5, 0.25, −0.25) (4 valleys, 0.22 eV higher). Here k is in the reciprocal axes of the conventional cell. Valleys with a barrier of under 15 meV between them count as one. Where two bands cross, the interpolation can make the crossing look like a valley.", "The sums count the calculated bands' states within 1.2 eV of the band edges, with BoltzTraP2's limit on the Fermi function's argument (fd._FD_XMAX) set to 60. For the second set, our script finds the mean squared velocity at each energy in bins of 0.005 meV, on up to eight randomly shifted k-meshes.", "BoltzTraP2 interpolated the bands from 2,200 k-points that symmetry leaves distinct, and misses further points near the edges by about 1 meV. The crystal's lattice planes lie up to 8.0 Å apart, so each k-point near a band edge was put on a line of 16 across the zone, at right angles to those planes. As a check, the sums were repeated with lines of half as many, with other random shifts. That changes the given tables of Seebeck coefficients and conductivities by 1% or less, with a coefficient's size taken as at least 86 μV/K and at most 500."]}, "run_times": {"this_property": ["r²SCAN+SOC single point with band energies, 6 runs (40 atoms, 24 k-points): from 13 s (bands at 4 k-points) to 81 s (bands at 88 k-points) on 16 vCPUs (AMD EPYC), summing to 4.1 min.", "Gaussian-process model of a hybrid's correction to the bands, 3 runs: 1 to 2 s each on 4 vCPUs (Intel Xeon), summing to 5 s.", "HSE06+SOC single point with band energies, 2 runs (40 atoms, 9 k-points, light settings): 95 s (bands at 12 k-points) and 2.0 min (bands at 18 k-points) on 32 vCPUs (AMD EPYC).", "r²SCAN+SOC single point with band energies, 19 runs (40 atoms, 24 k-points): from 72 s to 6.2 min (both of those: bands at 106 k-points) on 16 vCPUs (Intel Xeon), summing to 61 min.", "BoltzTraP2, band interpolation and Boltzmann transport, 2 runs (40 atoms, 19 bands): 30 s (1,056 irreducible k-points) and 45 s (2,200 irreducible k-points) on 4 vCPUs.", "BoltzTraP2, band interpolation and search for valleys (40 atoms, 19 bands, 185 irreducible k-points): 2 s on 4 vCPUs (AMD EPYC).", "Together these used 19 vCPU-hours."]}}